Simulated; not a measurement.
{"formula": "MgGa2O4", "space_group": "Fd-3m", "property": "electric field gradients and quadrupole couplings", "method": {"name": "r²SCAN", "program": "dft", "known_error": "In our tests on 74 crystals, 83 quadrupole couplings of various elements lay typically 10% from the measured ones, and within 25% four times in five, though small ones can be far off."}, "notes": ["The gradients are for atoms at rest. Vzz is the tensor's principal value of largest size. A coupling is the size of eQVzz/h, for the isotope's tabulated quadrupole moment Q (Stone, IAEA, INDC(NDS)-0833, 2021).", "The remaining notes are on the crystal's structure and ground state.", "The gap in r²SCAN is typically 20 to 30% too narrow, by our tests."], "caution": "The crystal's structure or ground state is in some doubt; see the notes after the results.", "values": {"sites": {"Mg": {"Vzz_1e21_V_per_m2": 0.0}, "Ga": {"Vzz_1e21_V_per_m2": -2.11, "asymmetry": 0.0, "Vzz_axis": "along ⟨111⟩", "isotope": "69Ga", "quadrupole_coupling_size_MHz": 8.71, "highest_NQR_line_MHz": 4.36}, "O": {"Vzz_1e21_V_per_m2": -1.75, "asymmetry": 0.0, "isotope": "17O", "quadrupole_coupling_size_MHz": 1.08, "highest_NQR_line_MHz": 0.324}}}, "structure": {"origin_choice": 2, "cell": {"a": 8.339}, "sites": [["Mg", "8a", 0.125, 0.125, 0.125], ["Ga", "16d", 0.5, 0.5, 0.5], ["O", "32e", 0.2613, 0.2613, 0.2613]], "relaxed_in": "r²SCAN", "starting_structure": "a calculated one from the Open Quantum Materials Database"}, "ground_state": {"method": "r²SCAN", "program": "dft", "energy_above_hull_meV_per_atom": 20, "magnetic_order": "none"}, "notes_on_the_results": {"notes": ["Among the atoms of Ga, Vzz lies along 4 different directions.", "By Löwdin's projections, Ga's p orbital along the axis of Vzz holds 0.43 electrons, and the two across it 0.44 each on average. These counts move charge from anions to cations, so they compare only between sites with like neighbours, and to about 0.03 electron. In our tests an imbalance of under 0.2 electron followed the gradient poorly.", "The remaining notes are on the crystal's structure and ground state.", "The crystal lies 20 meV per atom above another structure of this formula, one from OQMD in space group P4_122."]}, "run_times": {"this_property": ["r²SCAN single point with electric field gradients (14 atoms, 7×7×7 k-mesh): 5 s on 4 vCPUs (AMD EPYC).", "r²SCAN single point (14 atoms, 7×7×7 k-mesh): 7 s on 4 vCPUs (AMD EPYC).", "Together these used 48 vCPU-seconds."]}}